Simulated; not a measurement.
{"formula": "LaIrSiP", "space_group": "P4/nmm", "property": "electric field gradients and quadrupole couplings", "method": {"name": "r²SCAN", "program": "dft", "known_error": "These runs use's own PAW data, which differ from the ground state's."}, "notes": ["The gradients are for atoms at rest. Vzz is the tensor's principal value of largest size. A coupling is the size of eQVzz/h, for the isotope's tabulated quadrupole moment Q (Stone, IAEA, INDC(NDS)-0833, 2021).", "Spin–orbit coupling is left out, which can move the gradients at and beside Ir. In our tests it moved some heavy elements' by next to nothing, and Bi's in Bi₂Se₃ by over half."], "caution": "Some of these results are doubtful; see the notes after them.", "structure": {"origin_choice": 2, "cell": {"a": 4.148, "c": 9.31}, "sites": [["La", "2c", 0.25, 0.25, 0.3037], ["Ir", "2a", 0.75, 0.25, 0], ["Si", "2c", 0.25, 0.25, 0.872], ["P", "2c", 0.25, 0.25, 0.632]], "relaxed_in": "r²SCAN", "starting_structure": "a guess, made by putting other elements into another crystal's structure, and relaxing or resizing it with learned potentials"}, "values": {"sites": {"La": {"Vzz_1e21_V_per_m2": 6.57, "asymmetry": 0.0, "isotope": "139La", "quadrupole_coupling_size_MHz": 32.7, "highest_NQR_line_MHz": 7.01}, "Ir": {"Vzz_1e21_V_per_m2": 0.66, "asymmetry": 0.0, "Vzz_axis": "along c", "isotope": "191Ir", "quadrupole_coupling_size_MHz": 13.0, "highest_NQR_line_MHz": 6.5}, "Si": {"Vzz_1e21_V_per_m2": 0.41, "asymmetry": 0.0}, "P": {"Vzz_1e21_V_per_m2": 4.1, "asymmetry": 0.0}}}, "ground_state": {"method": "r²SCAN", "program": "dft", "energy_above_hull_meV_per_atom": 0, "magnetic_order": "none"}, "notes_on_the_results": {"notes": ["By Löwdin's projections in the DFT code, Ir's d orbitals hold 8.09 electrons, and dxy + dx²−y² − (dxz + dyz)/2 − dz² is −0.22, with z along the axis of Vzz. These counts move charge from anions to cations, so they compare only between sites with like neighbours, and to about 0.03 electron. A positive imbalance makes Vzz more positive, but uneven p orbitals, which aren't counted, often outweigh it.", "The gradient at Ir is less sure than the known error says.", "At La, Si and P, a coarser mesh of k-points may change the gradient by up to a quarter, or by 0.04 × 10²¹ V/m² where it is small."]}, "run_times": {"this_property": ["r²SCAN single point with electric field gradients (8 atoms, 2,352 k-points): 82 s on 4 vCPUs (Intel Xeon).", "r²SCAN single point with electric field gradients on a coarser k-mesh as a check (8 atoms, 1,152 k-points): 25 s on 4 vCPUs (Intel Xeon).", "r²SCAN single point (8 atoms, 576 k-points): 13 s on 4 vCPUs (AMD EPYC).", "Together these used 8.0 vCPU-minutes."]}}